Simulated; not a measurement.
{"series": "N2* → 2 N* on Rh(111)", "what_changes": "the layer that covers the face", "about": "These values are gathered from the members' own records, and the series may have further members that aren't given here. A pair of members is compared in the methods that have both. The methods disagree on it if two put it in opposite orders, each by more than any stated margin, and it's otherwise too close to tell if one is within that margin. Signs are counted likewise. A percentage is null where the mean size is within the margin. Agreement between methods doesn't show that they're right.", "quantities": [{"quantity": "the top above the free molecule, in eV", "methods_and_checks": ["Plane-wave PAW DFT. rev-vdW-DF2 made the structures and vibrations, from starts that learned potentials proposed, and r²SCAN+rVV10, optB88-vdW and RPBE are single points on those structures. optB88-vdW is close kin to rev-vdW-DF2, so their agreement shows little. RPBE has no dispersion, so it binds large fragments too weakly, to the slab and to each other. A star marks what is adsorbed. Energies are electronic, with no zero-point energy unless they say so. PET-MAD ran with D3 dispersion. A covered cell keeps its whole layer, and no barrier to getting through that is counted. Against 15 barriers of small molecules on Ru, Rh, Ir and NiAl, derived from measurements (three are those of functionals that match molecular beams, one of them RPBE), the mean absolute error was 0.41 eV (46% of the mean size) in rev-vdW-DF2, 0.50 (55%) in r²SCAN+rVV10, 0.35 (39%) in optB88-vdW and 0.16 (18%) in RPBE. On average rev-vdW-DF2 put the 7 from the gas 0.56 eV (77%) too low, the 5 splittings on the surface 0.29 eV (31%) too low and the 3 recombinations 0.28 eV (22%) too high. In rev-vdW-DF2, 29 differences between them of over 0.2 eV (0.87 on average) were 58% off, and 86% had the right sign. So rev-vdW-DF2 missed our pass mark (0.2 eV and 25%, with differences under 50% off and 85% right in sign). RPBE met it. Trends between faces are barely tested. No measured case had a halogen, a precursor or a large ligand, or was on Mo or a silicide. That check is of clean faces. Among spectators only two values were checked, water's binding among O on Ru and CO's barrier to burning among O on Rh (with 0.44 of a layer, against the measured 0.5), and the mean absolute error was 0.18 eV (20% of the mean size) in rev-vdW-DF2, 0.33 (37%) in r²SCAN+rVV10, 0.18 (21%) in optB88-vdW and 0.27 (30%) in RPBE. These are too few for a pass."], "members": [{"member": "none", "rev-vdW-DF2": 1.55, "r²SCAN+rVV10": 1.45, "optB88-vdW": 1.71, "RPBE": 2.37}, {"member": "NH*, 4 in the cell, or 4.0 a nm²", "rev-vdW-DF2": 1.85, "r²SCAN+rVV10": 1.76, "optB88-vdW": 2.0, "RPBE": 2.69}, {"member": "N*, 6 in the cell, or 6.0 a nm²", "note": "Its own record lists doubts. ", "rev-vdW-DF2": 2.47, "r²SCAN+rVV10": 2.43, "optB88-vdW": 2.58, "RPBE": 3.28}, {"member": "Cl*, 7 in the cell, or 7.0 a nm²", "note": "Its own record lists doubts. ", "rev-vdW-DF2": 3.11, "r²SCAN+rVV10": 3.21, "optB88-vdW": 3.21, "RPBE": 4.07}, {"member": "NH*, 8 in the cell, or 7.9 a nm²", "note": "Its own record lists doubts. ", "rev-vdW-DF2": 3.17, "r²SCAN+rVV10": 3.13, "optB88-vdW": 3.33, "RPBE": 4.26}, {"member": "O*, 10 in the cell, or 9.9 a nm²", "note": "Its own record lists doubts. ", "rev-vdW-DF2": 3.64, "r²SCAN+rVV10": 3.53, "optB88-vdW": 3.8, "RPBE": 4.58}, {"member": "F*, 12 in the cell, or 11.9 a nm²", "note": "Its own record lists doubts. ", "rev-vdW-DF2": 4.09, "r²SCAN+rVV10": 3.95, "optB88-vdW": 4.23, "RPBE": 5.39}], "agreement": {"margin": 0.05, "all methods but RPBE": {"on_each_member's_sign": {"agree": 7, "disagree": 0}, "on_each_pair's_order": {"agree": 20, "disagree": 1}}, "all methods": {"on_each_member's_sign": {"agree": 7, "disagree": 0}, "on_each_pair's_order": {"agree": 20, "disagree": 1}}, "r²SCAN+rVV10 against rev-vdW-DF2": {"on_each_member's_sign": {"agree": 7, "disagree": 0}, "on_each_pair's_order": {"agree": 20, "disagree": 1}, "mean_difference": -0.06, "mean_absolute_difference_as_percent_of_the_mean_size": 3.1, "mean_absolute_difference_in_changes_between_members_as_percent_of_their_mean_size": 7.7}, "optB88-vdW against rev-vdW-DF2": {"on_each_member's_sign": {"agree": 7, "disagree": 0}, "on_each_pair's_order": {"agree": 21, "disagree": 0}, "mean_difference": 0.14, "mean_absolute_difference_as_percent_of_the_mean_size": 4.9, "mean_absolute_difference_in_changes_between_members_as_percent_of_their_mean_size": 2.5}, "RPBE against rev-vdW-DF2": {"on_each_member's_sign": {"agree": 7, "disagree": 0}, "on_each_pair's_order": {"agree": 21, "disagree": 0}, "mean_difference": 0.966, "mean_absolute_difference_as_percent_of_the_mean_size": 34.0, "mean_absolute_difference_in_changes_between_members_as_percent_of_their_mean_size": 17.9}}}]}